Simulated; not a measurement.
{"formula": "Rh2CuSn", "space_group": "Fm-3m", "property": "Raman spectrum", "method": {"name": "harmonic modes at Γ, from force constants by perturbation theory in r²SCAN", "program": "The DFT code, with our own scripts for the modes and their symmetries", "known_error": "In our tests on 8 metals, half of 23 measured Raman lines were met within 2.1%, but three were 13 to 15% off."}, "notes": ["The lines' areas aren't calculated.", "The k-points can move a metal's low modes far: in our tests a denser mesh raised one by half in one metal, and made a large imaginary one real in another.", "The values leave out spin–orbit coupling."], "caution": "Some of these results are doubtful; see the notes after them.", "values": {"lines_allowed_by_symmetry": 1, "strongest_line_cm-1": 171, "strongest_line_percent_of_area": null, "strongest_line_efficiency_1e-9_per_cm_per_sr": null, "total_efficiency_1e-9_per_cm_per_sr": null, "lines": [{"frequency_cm-1": 171, "symmetry": "T2g", "kinetic_energy_and_motion": "Rh 100%"}], "optical_modes_by_where_symmetry_allows_them": {"Raman": "T2g", "infrared": "2T1u"}}, "structure": {"cell": {"a": 6.154}, "sites": [["Rh", "8c", 0.25, 0.25, 0.25], ["Cu", "4a", 0, 0, 0], ["Sn", "4b", 0.5, 0.5, 0.5]], "relaxed_in": "r²SCAN", "starting_structure": "a measured one from the Crystallography Open Database"}, "ground_state": {"method": "r²SCAN", "program": "dft", "energy_above_hull_meV_per_atom": 0, "magnetic_order": "none"}, "notes_on_the_results": {"notes": ["In r²SCAN the crystal has no gap, so any laser would be in resonance.", "A separate calculation of its harmonic spectrum, by frozen waves, found no imaginary mode at its own wavevectors."]}, "run_times": {"this_property": ["r²SCAN DFPT Γ-point phonons with their ground state (4 atoms, 15×15×15 k-mesh): 1.9 min on 16 vCPUs (AMD EPYC)."]}}